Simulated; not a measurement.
{"formula": "Ba4SrMn2O9", "space_group": "P321", "property": "Bader charges", "method": {"name": "r²SCAN+U (U = 1.7 eV on Mn), with Bader's analysis of the density", "program": "our DFT code", "known_error": "In our tests on over 100 crystals, our DFT code's and VASP's mean charges of an element differed by 0.01 e in the median, and by about 0.3 e at most, in perchlorates, where our DFT code's match a calculation with all the electrons."}, "notes": ["Sites are numbered by element in the order of the structure's list, and are given only where an element's atoms differ by 0.05 e or more.", "A Bader charge is not an oxidation state: in a salt it's usually smaller, and in an alloy it also counts how the atoms share the space.", "Our own script averages the atoms' charges, and gives any maximum of the density on a bond between two like atoms of a non-metal or metalloid to those atoms.", "The remaining notes are on the crystal's structure and ground state.", "In our tests on oxides, the gap in r²SCAN with a U missed measured ones by 0.5 eV on average, and was about as often too wide as too narrow.", "r²SCAN+U can choose the wrong magnetic order, or give one to a crystal that really has none."], "values": {"mean_charges_e": {"Ba": 1.56, "Sr": 1.52, "Mn": 1.92, "O": -1.29}, "charges_of_unlike_sites_e": {"O1": -1.21, "O2": -1.33, "O3": -1.26, "O4": -1.32, "O5": -1.3}, "mean_basin_volumes_Å3": {"Ba": 23.5, "Sr": 17.1, "Mn": 6.8, "O": 13.9}}, "structure": {"cell": {"a": 10.116, "c": 8.438}, "sites": [["Ba", "3e", 0.3612, 0, 0], ["Ba", "3f", 0.3257, 0, 0.5], ["Ba", "6g", 0.0305, 0.6919, 0.7386], ["Sr", "1a", 0, 0, 0], ["Sr", "2d", "1/3", "2/3", 0.2474], ["Mn", "2c", 0, 0, 0.3472], ["Mn", "2d", "1/3", "2/3", 0.591], ["Mn", "2d", "1/3", "2/3", 0.9], ["O", "3f", 0.8567, 0, 0.5], ["O", "6g", 0.007, 0.1628, 0.2221], ["O", "6g", 0.1801, 0.5261, 0.7467], ["O", "6g", 0.1835, 0.6807, 0.0254], ["O", "6g", 0.1833, 0.6769, 0.4681]], "relaxed_in": "r²SCAN+U (U = 1.7 eV on Mn)", "starting_structure": "a guess, made by putting other elements into another crystal's structure, and relaxing or resizing it with learned potentials"}, "ground_state": {"method": "r²SCAN+U", "program": "our DFT code", "energy_above_hull_meV_per_atom": 0, "magnetic_order": "antiferromagnetic"}, "run_times": {"this_property": ["Our DFT code, r²SCAN+U single point with Bader charges (48 atoms, 80 k-points, spin-polarised): 4.0 min on 16 vCPUs (AMD EPYC)."]}}